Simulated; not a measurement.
{"formula": "Ti3Ir2Ge3", "space_group": "P-62m", "property": "plasma frequency and Fermi velocity", "method": {"name": "r²SCAN", "program": "The DFT code and BoltzTraP2 26.3.1", "known_error": "In our tests on 28 metals, its plasma frequencies missed the measured ones by 13% in the median and were mostly too high, most of all in the magnets Fe and FeSn, at 1.7 and 2.6 times the measured."}, "notes": ["BoltzTraP2 interpolated the bands from 276 irreducible k-points. The sums over the Fermi surface are at 300 K, without spin–orbit coupling. The plasma frequency is Drude's, unscreened. All electrons are taken to have one mean free path λ, which isn't calculated. Correlations that make electrons heavier are left out.", "These are the figures of the magnetic order that is given, and can change much with that order."], "caution": "The crystal's structure or ground state is in some doubt; see the notes after the results.", "values": {"plasma_frequency_eV": 3.46, "rms_fermi_velocity_1e5_m_per_s": 4.35, "resistivity_times_mean_free_path_1e-16_ohm_m2": 20.6, "lowest_plasma_frequency_eV": 2.36, "highest_plasma_frequency_eV": 3.9, "resistivity_times_mean_free_path_along_best_axis_1e-16_ohm_m2": 18.5, "resistivity_times_mean_free_path_along_worst_axis_1e-16_ohm_m2": 27.1, "spin_polarisation_of_current_percent": -5}, "structure": {"cell": {"a": 7.089, "c": 2.917}, "sites": [["Ti", "3f", 0.3448, 0, 0], ["Ir", "2d", "1/3", "2/3", 0.5], ["Ge", "3g", 0.7127, 0, 0.5]], "relaxed_in": "r²SCAN", "starting_structure": "a calculated one from the Alexandria database"}, "ground_state": {"method": "r²SCAN", "program": "dft", "energy_above_hull_meV_per_atom": 67, "magnetic_order": "ferrimagnetic", "kind_of_order_is_decided_in_this_method": false}, "notes_on_the_results": {"notes": ["The plasma frequency is 3.90 eV in the ab plane and 2.36 along c, with a root mean square of 3.46.", "The resistivity times λ is 18.5 × 10⁻¹⁶ Ω m² in the ab plane and 27.1 along c, with a harmonic mean of 20.6.", "The mean plasma frequency is 2.39 eV for the majority spin and 2.50 eV for the minority spin, which add in squares. In these sums the two spins have 0.19 and 0.19 states per eV and atom, with root-mean-square velocities of 4.22 and 4.48 × 10⁵ m/s. With one relaxation time, the current's spin polarisation is 5%, in favour of the minority spin.", "The remaining notes are on the crystal's structure and ground state.", "The magnetic order is undecided, since most of the net moment is that of Ti spins, alone or in chains or layers, on which the other spins' couplings largely cancel, and no order was obtained that differs only in that these alternate. DFT often gives a metal weak moments that the real one lacks, so this one's may not be real."]}, "run_times": {"this_property": ["r²SCAN single point with band energies, 3 runs (8 atoms, 833 k-points, spin-polarised): from 27 s (bands at 320 k-points) to 36 s (bands at 106 k-points) on 16 vCPUs (AMD EPYC), summing to 95 s.", "BoltzTraP2, band interpolation and Boltzmann transport, 2 runs (8 atoms, 10 bands): 12 s (106 irreducible k-points) and 14 s (276 irreducible k-points) on 4 vCPUs (AMD EPYC).", "Together these used 27 vCPU-minutes."]}}